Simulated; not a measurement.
{"formula": "VCrPd", "space_group": "P4/nmm", "property": "electric field gradients and quadrupole couplings", "method": {"name": "r²SCAN", "program": "our DFT code", "known_error": "In our tests on 74 crystals, none a known magnet or with a U, 83 quadrupole couplings lay typically 10% from the measured ones, but small ones can be far off, and in four salts with nearly degenerate d orbitals Fe's Mössbauer splittings were mostly 1.6 to 3 times too large."}, "notes": ["The gradients are for atoms at rest. Vzz is the tensor's principal value of largest size. A coupling is the size of eQVzz/h, for the isotope's tabulated quadrupole moment Q (Stone, IAEA, INDC(NDS)-0833, 2021).", "The gradient at Pd is what is left of large parts that cancel. In our repeats of gradients over 0.3 × 10²¹ V/m² that passed our other checks, our DFT code's and VASP's sizes differed by over a quarter at 3 of 36 sites of Pd and 12 of 55 of Pt.", "The gradients are those of the magnetic state, whose order, uneven filling of the orbitals or slight distortion can give a site a gradient or an asymmetry that the structure's symmetry forbids. Where it makes a site's atoms differ, the largest is given. An NQR line leaves out the hyperfine field of that order, which would split it.", "The remaining notes are on the crystal's structure and ground state.", "r²SCAN puts the magnetic metals Cr, Fe and Co too low in energy beside many of their compounds, so one that has been made can seem unstable, most of all where that element is among its competing phases.", "r²SCAN can give a metal moments that are too large, or that the real one lacks, and can choose the wrong order."], "caution": "Some of these results are doubtful; see the notes after them.", "values": {"sites": {"V": {"Vzz_1e21_V_per_m2": 0.53, "asymmetry": 0.0, "Vzz_axis": "along c", "isotope": "51V", "quadrupole_coupling_size_MHz": 0.671, "highest_NQR_line_MHz": 0.144}, "Cr": {"Vzz_1e21_V_per_m2": -0.09, "asymmetry": 0.0, "isotope": "53Cr", "quadrupole_coupling_size_MHz": 0.324, "highest_NQR_line_MHz": 0.162}, "Pd": {"Vzz_1e21_V_per_m2": -8.28, "asymmetry": 0.0, "isotope": "105Pd", "quadrupole_coupling_size_MHz": 132, "highest_NQR_line_MHz": 39.6}}}, "structure": {"origin_choice": 2, "cell": {"a": 2.975, "c": 9.434}, "sites": [["V", "2c", 0.25, 0.25, 0.2392], ["Cr", "2c", 0.25, 0.25, 0.9232], ["Pd", "2c", 0.25, 0.25, 0.6034]], "relaxed_in": "r²SCAN", "starting_structure": "a calculated one from the Alexandria database"}, "ground_state": {"method": "r²SCAN", "program": "our DFT code", "energy_above_hull_meV_per_atom": 66, "magnetic_order": "antiferromagnetic"}, "notes_on_the_results": {"notes": ["By Löwdin's projections, V's d orbitals hold 3.85 electrons, and dxy + dx²−y² − (dxz + dyz)/2 − dz² is −0.03, with z along the axis of Vzz. These counts move charge from anions to cations, so they compare only between sites with like neighbours, and to about 0.03 electron. A positive imbalance makes Vzz more positive, but uneven p orbitals, which aren't counted, often outweigh it.", "At Cr and Pd, a coarser mesh of k-points may change the gradient by up to a quarter, or by 0.04 × 10²¹ V/m² where it is small."]}, "run_times": {"this_property": ["Our DFT code, r²SCAN single point with electric field gradients, 2 runs (6 atoms, spin-polarised): 61 s (2,250 k-points) and 2.0 min (4,704 k-points) on 16 vCPUs (AMD EPYC).", "Our DFT code, r²SCAN single point (6 atoms, 1,152 k-points, spin-polarised): 98 s on 4 vCPUs (AMD EPYC).", "Together these used 55 vCPU-minutes."]}}